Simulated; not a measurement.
{"material": "amorphous Ge₃₅Ga₁₈Te₂₆Se₂₁", "nominal_atomic_percent": {"Ga": 18.0, "Ge": 35.0, "Se": 21.0, "Te": 26.0}, "how_its_cells_were_made": "A learned potential (a NEP) cooled 6 melts of about 100 atoms (starting temperature 1200 K) at 0.7 K/ps, under 0.3 GPa, and another, PET-MAD, annealed them. VASP, in r²SCAN+rVV10 without spin, then relaxed each glass's atoms and volume at 0 K. The melts were cooled under a load, which was chosen to bring six trial glasses near their measured densities. So fast a quench leaves more disorder than a real glass has, and the composition may really crystallise or unmix.", "cell": "Number 6 of 6. One cell's values scatter about the glass's.", "atoms_in_the_cell": {"Ga": 18, "Ge": 35, "Se": 21, "Te": 26}, "structure": {"method": "A learned potential's quench, last relaxed in r²SCAN+rVV10 by our DFT code.", "cubic_cell_side_angstrom": 14.227, "positions_angstrom": {"Ga": [[0.95, 11.96, 9.43], [2.5, 3.4, 6.22], [8.15, 6.68, 4.65], [4.21, 1.06, 3.1], [11.83, 6.96, 7.67], [5.8, 7.98, 2.18], [0.35, 6.39, 6.05], [13.09, 0.32, 11.69], [3.05, 0.87, 12.82], [13.19, 3.64, 7.21], [0.32, 6.69, 13.81], [3.36, 14.15, 8.35], [4.51, 6.88, 5.62], [4.06, 4.38, 12.73], [12.12, 3.69, 12.41], [2.31, 12.65, 2.5], [13.57, 10.73, 12.47], [11.08, 14.17, 6.34]], "Ge": [[6.49, 7.25, 12.58], [6.05, 3.31, 6.43], [8.82, 7.05, 11.52], [5.96, 2.24, 10.23], [9.68, 13.06, 4.61], [10.71, 3.42, 4.03], [11.88, 12.75, 0.54], [11.76, 10.61, 7.14], [9.35, 10.01, 1.89], [6.31, 12.11, 2.6], [5.39, 11.64, 10.28], [5.29, 12.25, 0.32], [13.78, 1.33, 7.89], [1.7, 2.42, 0.11], [7.13, 9.84, 3.08], [10.91, 8.94, 0.12], [7.97, 9.06, 5.2], [10.31, 6.71, 13.45], [9.74, 9.05, 10.4], [9.35, 4.91, 0.75], [10.88, 3.64, 6.52], [8.1, 1.75, 1.86], [6.57, 8.15, 8.86], [9.18, 10.5, 6.8], [6.46, 4.74, 9.95], [10.53, 1.6, 0.86], [8.24, 13.62, 2.64], [2.67, 5.98, 2.79], [4.16, 8.54, 12.53], [5.31, 0.23, 13.5], [13.33, 13.62, 9.4], [8.94, 5.04, 10.06], [5.66, 1.7, 1.17], [14.12, 12.1, 5.94], [9.96, 5.43, 7.87]], "Se": [[3.66, 2.63, 11.07], [12.58, 7.6, 5.5], [1.93, 1.86, 8.08], [6.44, 4.75, 12.48], [13.44, 0.36, 5.65], [14.06, 2.51, 11.73], [10.03, 1.67, 7.57], [7.99, 12.51, 6.28], [11.92, 0.32, 2.27], [2.96, 11.81, 0.37], [11.75, 8.96, 9.11], [11.24, 12.72, 8.46], [14.22, 12.96, 13.17], [4.27, 2.95, 4.64], [7.84, 5.85, 6.88], [5.92, 6.05, 3.75], [8.09, 10.32, 9.17], [11.71, 3.67, 0.66], [7.49, 7.39, 0.53], [0.43, 4.03, 5.18], [3.99, 3.58, 0.79]], "Te": [[2.18, 7.85, 4.9], [0.33, 11.35, 3.45], [7.02, 0.24, 11.59], [10.9, 10.82, 3.86], [10.7, 0.17, 12.84], [13.59, 9.2, 0.44], [14.09, 5.75, 8.6], [4.4, 12.86, 4.24], [10.77, 10.66, 12.27], [5.65, 9.14, 6.48], [4.21, 9.13, 9.79], [0.18, 5.56, 1.86], [8.22, 2.48, 4.36], [12.53, 6.28, 12.04], [1.64, 1.02, 2.49], [3.38, 8.16, 1.35], [9.82, 3.06, 11.42], [0.74, 9.67, 10.62], [2.98, 13.16, 10.81], [8.96, 12.23, 0.58], [6.28, 10.68, 12.68], [4.02, 5.12, 7.54], [5.76, 0.88, 7.92], [2.41, 11.98, 7.17], [2.33, 6.24, 12.03], [10.23, 6.02, 3.15]]}}, "density": {"method": "The volume that VASP's r²SCAN+rVV10 gave after the learned potential's quench.", "known_error": "It was about 4% under the measured density in 32 chalcogenide glasses and films.", "g_per_cm3": 5.06}, "thermal_conductivity": {"method": "Calculated by the harmonic theory of Allen and Feldman, in r²SCAN+rVV10 without spin, by our plane-wave PAW DFT code. That relaxed the cell's atoms again at its volume, to 0.003 eV/Å, and found its force constants by perturbation theory, at 420 eV and Γ. They were interpolated to 4×4×4 wavevectors, with the long-ranged forces of the Born charges. A mode's diffusivity sums its couplings to the others by the heat flux, and we gave that sum's delta function a Gaussian's standard deviation of 0.42 meV, which is four spacings of the lower half of the modes. The modes have Bose–Einstein statistics, and the structure is frozen at every temperature. Anharmonicity, the long free paths of sound waves, any electrons' heat and a film's interfaces are left out.", "known_error": "It usually reads low, and it failed its check on changes. For about 35 chalcogenide glasses and films at room temperature, it gave a median of about 0.75 of the measured value, and 0.6 to 1.15 for eight in ten. Most bulk selenides read about 0.7, as did Ge₂Sb₂Te₅, the best-measured film, while one laboratory's films and two Te-rich glasses mostly read high. It followed the changes among bulk Ge–Ga–Se glasses, but among like tellurides it did worse than assuming none. Other temperatures are unchecked, and many such glasses soften or crystallise below 600 K.", "at_300_k_w_per_m_k": 0.184, "along_x_y_and_z_at_300_k_w_per_m_k": [0.184, 0.181, 0.187], "by_temperature_w_per_m_k": {"100 K": 0.164, "150 K": 0.176, "200 K": 0.181, "250 K": 0.183, "300 K": 0.184, "400 K": 0.186, "500 K": 0.186, "600 K": 0.187}}, "dielectric_response": {"method": "Perturbation theory in r²SCAN+rVV10 by our DFT code, on one shifted k-point, with the ions' part from the harmonic modes at Γ. One soft mode can dominate that part in a cell.", "known_error": "These weren't checked against measurements, and defect levels in a quenched cell's gap can inflate them. In 99 chalcogenide cells the electronic constant was a median 6% above that of a method in VASP, and the static one 9%. In this cell, the program warned that the k-points may be too few for this response.", "electronic_dielectric_constant": 12.0, "static_dielectric_constant": 17.9, "mean_born_charges_e": {"Ga": 2.32, "Ge": 1.38, "Se": -2.08, "Te": -1.78}}, "run_times": ["r²SCAN+rVV10 relaxation, perturbation theory with a field and Allen–Feldman sums in our DFT code (100 atoms): 3,837 s on 16 vCPUs (AMD EPYC)."]}